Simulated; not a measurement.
{"formula": "Zr2CuZn6", "space_group": "P-3m1", "property": "relaxed structure and formation energy", "method": {"name": "r²SCAN", "program": "dft", "known_error": "On alloys and other crystals with few anions or none in our tests, it missed measured formation enthalpies by 0.05 eV per atom and volumes by 1.5% on average. Its competing phases and elements may have used any of our builds. Put on one zero, their energies agreed within 0.13 meV per atom in nine of ten, but about one magnetic run in fifty ended in another state."}, "notes": ["A learned potential took the relaxation's first steps, and DFT finished it. No distortion of lower symmetry was looked for, except any that an order of spins or orbitals brings, so the crystal may be unstable against one.", "The hull is built from a list of measured and predicted phases of these elements, in the same method. Most of those were relaxed by a learned potential and then loosely by DFT, which in a few left the potential's cell as it was.", "In our tests the cohesive energies of 22 transition metals missed by 0.4 eV per atom on average, and a compound carries its elements' errors in proportion.", "The states at the Fermi level are averaged over about 0.1 eV.", "The formation energy is relative to ω-Zr (lower in r²SCAN than its usual form), fcc Cu and hcp Zn.", "Our list of phases has no other structure of this formula, so none was compared."], "values": {"formation_energy_eV_per_atom": -0.242, "energy_above_hull_meV_per_atom": 56, "cohesive_energy_eV_per_atom": 2.92, "band_gap_eV": 0.0, "states_at_fermi_level_per_eV_per_atom": 0.5, "unenhanced_sommerfeld_coefficient_mJ_per_K2_per_mol_of_atoms": 1.17, "density_g_per_cm3": 7.53, "volume_Å3_per_atom": 15.65, "magnetic_order": "none", "dimensions_of_bonding": 3, "is_polar": false, "nearest_neighbours_Å": {"Cu–Zn": 2.44, "Zr–Zn": 2.91}, "neighbours": {"Zr": "12 Zn (6 at 2.91, 3 at 2.95 and 3 at 3.33 Å), 3 Cu at 3.22 Å and 3 Zr at 3.47 Å", "Cu": "6 Zn at 2.44 Å and 6 Zr at 3.22 Å [icosahedron]", "Zn": "1 Cu at 2.44 Å, 6 Zn (2 at 2.54, 2 at 2.56 and 2 at 2.86 Å) and 4 Zr (2 at 2.91, 1 at 2.95 and 1 at 3.33 Å)"}, "lowest_mixture_of_other_formulas": [{"formula": "ZrZn3", "space_group": "P6_3/mmc", "share_of_atoms": 0.558, "formation_energy_eV_per_atom": -0.322, "structure_is_from": "the Materials Project"}, {"formula": "Zr6Cu7Zn16", "space_group": "Fm-3m", "share_of_atoms": 0.375, "formation_energy_eV_per_atom": -0.281, "structure_is_from": "the Materials Project"}, {"formula": "ZrCu4Zn8", "space_group": "I4/mmm", "share_of_atoms": 0.067, "formation_energy_eV_per_atom": -0.193, "structure_is_from": "Alexandria"}], "energy_above_that_mixture_meV_per_atom": 56}, "structure": {"cell": {"a": 5.42, "c": 5.534}, "sites": [["Zr", "2d", "1/3", "2/3", 0.1349], ["Cu", "1a", 0, 0, 0], ["Zn", "6i", 0.1758, 0.8242, 0.6746]], "relaxed_in": "r²SCAN", "before_relaxation": {"source": "a calculated one from the Alexandria database", "space_group": "P-3m1", "cell": {"a": 5.452, "c": 5.669}, "sites": [["Zr", "2d", "1/3", "2/3", 0.1283], ["Cu", "1a", 0, 0, 0], ["Zn", "6i", 0.1749, 0.8251, 0.6753]]}}, "notes_on_the_results": {"notes": ["No lower state came from starting with parallel or opposed spins."]}, "run_times": {"relaxation_and_ground_state": ["The learned potential PET-MAD, first guess at the structure, which DFT may not use (9 atoms): 11 s on 4 vCPUs (AMD EPYC).", "r²SCAN single point, 8 runs (9 atoms): from 8 s (336 k-points, light settings) to 22 s (336 k-points, spin-polarised, light settings) on 4 vCPUs (AMD EPYC), summing to 1.8 min.", "r²SCAN single point, 4 runs (18 atoms, spin-polarised, light settings): from 12 s (192 k-points) to 25 s (168 k-points) on 16 vCPUs (AMD EPYC), summing to 76 s.", "r²SCAN relaxation, 2 runs (9 atoms): 10 s (9×9×9 k-mesh, 5 steps) and 11 s (336 k-points, 6 steps) on 16 vCPUs.", "r²SCAN single point with band energies (9 atoms, 448 k-points, bands at 162 k-points): 9 s on 16 vCPUs (AMD EPYC).", "Together these used 36 vCPU-minutes."]}}